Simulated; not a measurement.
{"formula": "C6H12N2O8S3Zn", "space_group": "P2_1", "property": "spin–orbit splittings at the band edges", "method": {"name": "r²SCAN with spin–orbit coupling", "program": "dft", "known_error": "In our tests on 11 semiconductors with no atom heavier than tellurium, r²SCAN's split-off energies were typically 5% under the measured ones (in Carrier and Wei, arXiv:cond-mat/0403409), while its gaps are usually too narrow, and its spin splittings have had only one test against measurement (Sakano et al., arXiv:1205.3005)."}, "notes": ["The bands, and so the gap, were made self-consistent with spin–orbit coupling, with no atom moved.", "Coordinates of k are in the reciprocal axes of the conventional cell.", "The remaining notes are on the crystal's structure and ground state.", "The gap in r²SCAN+rVV10 is typically 20 to 30% too narrow, by our tests."], "values": {"r²SCAN_gap_without_the_coupling_eV": 3.29, "r²SCAN_gap_with_the_coupling_eV": 3.29, "valence_top_at": "near k = (0.21, 0, 0)", "conduction_bottom_at": "near k = (0.25, 0, −0.5)", "valence_spin_splitting_meV": 2, "conduction_spin_splitting_meV": 2}, "structure": {"cell": {"a": 5.028, "b": 9.169, "c": 13.575, "beta": 94.44}, "sites": [["N", "2a", 0.0638, 0, 0.2946], ["N", "2a", 0.1181, 0.5672, 0.6506], ["H", "2a", 0.0386, 0.5691, 0.9484], ["H", "2a", 0.0597, 0.077, 0.1652], ["H", "2a", 0.1814, 0.1164, 0.8785], ["H", "2a", 0.2243, 0.0412, 0.7783], ["H", "2a", 0.329, 0.3914, 0.0159], ["H", "2a", 0.3019, 0.6879, 0.735], ["H", "2a", 0.3025, 0.509, 0.0939], ["H", "2a", 0.3699, 0.3095, 0.4272], ["H", "2a", 0.3293, 0.3323, 0.8354], ["H", "2a", 0.455, 0.9773, 0.1864], ["H", "2a", 0.4454, 0.9311, 0.6404], ["H", "2a", 0.4463, 0.2781, 0.2193], ["Zn", "2a", 0.1135, 0.8318, 0.8833], ["C", "2a", 0.1583, 0.8793, 0.3354], ["C", "2a", 0.132, 0.4348, 0.3188], ["C", "2a", 0.1603, 0.4958, 0.5699], ["C", "2a", 0.2733, 0.8105, 0.0923], ["C", "2a", 0.3688, 0.4193, 0.3956], ["C", "2a", 0.4653, 0.8588, 0.1784], ["O", "2a", 0.0495, 0.7624, 0.1066], ["O", "2a", 0.061, 0.0139, 0.666], ["O", "2a", 0.0595, 0.1293, 0.1019], ["O", "2a", 0.1572, 0.3585, 0.2417], ["O", "2a", 0.1934, 0.4527, 0.0455], ["O", "2a", 0.2869, 0.0399, 0.8497], ["O", "2a", 0.3631, 0.8281, 0.0076], ["O", "2a", 0.3833, 0.7332, 0.7958], ["S", "2a", 0.0243, 0.8373, 0.4463], ["S", "2a", 0.4058, 0.7706, 0.293], ["S", "2a", 0.3981, 0.5528, 0.4927]], "relaxed_in": "r²SCAN+rVV10", "starting_structure": "a measured one from the Crystallography Open Database"}, "ground_state": {"method": "r²SCAN+rVV10", "program": "dft", "energy_above_hull_meV_per_atom": 173, "magnetic_order": "none"}, "notes_on_the_results": {"notes": ["Without the coupling, neither edge is a threefold level that lies clear of the other bands, so no split-off energy is given.", "Spins at the valence edge: the band's two branches lie 1.7 meV apart. The edge is a valley away from the k-points at which time reversal makes them meet, so it has no linear coefficient.", "Spins at the conduction edge: the band's two branches lie 2.1 meV apart. The edge is a valley away from the k-points at which time reversal makes them meet, so it has no linear coefficient.", "The remaining notes are on the crystal's structure and ground state.", "Its volume ends 6% smaller than in the measured structure from which it began. The calculation leaves out thermal and zero-point expansion."]}, "run_times": {"this_property": ["r²SCAN single point, 2 runs (64 atoms): 11 s (16 k-points) and 29 s (72 k-points) on 16 vCPUs (AMD EPYC).", "r²SCAN single point with band energies, 3 runs (64 atoms, 16 k-points): from 27 s (bands at 26 k-points) to 39 s (bands at 68 k-points) on 16 vCPUs (AMD EPYC), summing to 94 s.", "r²SCAN+SOC single point with band energies (64 atoms, 16 k-points, with a search for the band edges over many further k-points): 3.2 min on 16 vCPUs (AMD EPYC).", "Together these used 88 vCPU-minutes."]}}